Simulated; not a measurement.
{"formula": "La6FePd2", "space_group": "P2_1/c", "property": "Bader charges", "method": {"name": "r²SCAN, with Bader's analysis of the density", "program": "our DFT code", "known_error": "In our tests on over 100 crystals, our DFT code's and VASP's mean charges of an element differed by 0.01 e in the median, and by about 0.3 e at most, in perchlorates, where our DFT code's match a calculation with all the electrons."}, "notes": ["A Bader charge is not an oxidation state: in a salt it's usually smaller, and in an alloy it also counts how the atoms share the space.", "Our own script averages the atoms' charges, and gives any maximum of the density on a bond between two like atoms of a non-metal or metalloid to those atoms.", "The remaining notes are on the crystal's structure and ground state.", "r²SCAN puts the magnetic metals Cr, Fe and Co too low in energy beside many of their compounds, so one that has been made can seem unstable, most of all where that element is among its competing phases.", "r²SCAN can give a metal moments that are too large, or that the real one lacks, and can choose the wrong order."], "caution": "Some of these results are doubtful; see the notes after them.", "values": {"mean_charges_e": null}, "structure": {"cell": {"a": 6.9, "b": 7.581, "c": 12.197, "beta": 120.74}, "sites": [["La", "4e", 0.1012, 0.0423, 0.2468], ["La", "4e", 0.2407, 0.6841, 0.0692], ["La", "4e", 0.367, 0.1722, 0.0594], ["Fe", "2a", 0, 0, 0], ["Pd", "4e", 0.3212, 0.1111, 0.7674]], "relaxed_in": "r²SCAN", "starting_structure": "a calculated one from the Alexandria database"}, "ground_state": {"method": "r²SCAN", "program": "our DFT code", "energy_above_hull_meV_per_atom": 110, "magnetic_order": "ferromagnetic", "kind_of_order_is_decided_in_this_method": false}, "notes_on_the_results": {"notes": ["A run for this analysis departs from the ground state's: a moment differs by 2.15 μB. So one of the two isn't converged, or they are in different states. For that reason its figures, which follow, don't count as the crystal's values.", "Bader charges, in e, as each element's mean: La +0.84, Fe −1.49 and Pd −1.77.", "The atoms' regions have mean volumes, in Å³, of: La 30.7, Fe 23.0 and Pd 33.4.", "The remaining notes are on the crystal's structure and ground state.", "The magnetic order is undecided, since the lowest states are too close to rank with confidence."]}, "run_times": {"this_property": ["Our DFT code, r²SCAN single point with Bader charges (18 atoms, 168 k-points, spin-polarised): 14 min on 32 vCPUs (AMD EPYC)."]}}